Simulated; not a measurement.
{"formula": "ZnNi2O3(O2)", "space_group": "C2/m", "property": "surface energy and work function", "of": {"face": "(0 0 1)", "termination": "NiO, with O at 0.12 Å beneath it as cut"}, "method": {"name": "r²SCAN on a slab", "program": "dft", "known_error": "In our r²SCAN tests on four faces of Fe and Ni, work functions were 0.25 to 1.0 eV too low, and Fe's mean surface energy matched measurement; other magnets' are untested."}, "notes": ["The slab was started in the crystal's magnetic order, and no other was tried at the face.", "The surface stress is rough: in our test on one face of a metal, it went from 0.8 to 1.9 N/m with the mesh and the thickness.", "The moments are sizes, for each element's outermost atoms, however deep those lie. Each is within a sphere whose radius is about 0.4 of its atom's shortest bond, so a change in that bond at the face changes the value by that alone.", "The cut breaks 10.6 Ni–O (1.92 Å) bonds per nm², for the two new faces together.", "The slab's atoms weren't shaken in DFT, so any distortion that orders the orbitals at the face may have been missed. In our tests with a U on six faces whose ions have a choice of orbitals, shaking lowered two surface energies, by 12 and 23%.", "The slab is bare and stoichiometric. A learned potential (PET-OMat) chose its cut and starting positions, from which r²SCAN relaxed it. A reconstruction may have been missed, and no other thickness was tried.", "The remaining notes are on the crystal's structure and ground state.", "r²SCAN can give a metal moments that are too large, or that the real one lacks, and can choose the wrong order."], "caution": "Some of these results are doubtful; see the notes after them.", "values": {"surface_energy_J_per_m2": 0.78, "work_function_eV": 6.0, "tensile_surface_stress_averaged_over_directions_N_per_m": 1.3, "outer_atoms_move_out_from_slab_middle_A": {"Ni": -0.09, "O": -0.02}, "moment_within_spheres_of_topmost_atoms_μB": {"Ni": 0.95}, "their_moment_within_spheres_in_the_crystal_μB": {"Ni": 0.9}}, "structure": {"cell": {"a": 12.643, "b": 2.989, "c": 10.974, "beta": 125.07}, "sites": [["Zn", "4i", 0.0285, 0, 0.1734], ["Ni", "4i", 0.2478, 0, 0.6096], ["Ni", "4i", 0.2617, 0, 0.8932], ["O", "4i", 0.1488, 0.5, 0.6202], ["O", "4i", 0.1552, 0.5, 0.7482], ["O", "4i", 0.1507, 0, -0.0355], ["O", "4i", 0.1549, 0, 0.397], ["O", "4i", 0.3653, 0, 0.8185]], "relaxed_in": "r²SCAN", "starting_structure": "a calculated one from the Alexandria database", "slab": {"atoms": 64, "thickness_A": 18.0, "surface_cell": {"a": 5.98, "b": 6.49, "gamma": 76.9}}}, "ground_state": {"method": "r²SCAN", "program": "dft", "energy_above_hull_meV_per_atom": 140, "magnetic_order": "ferromagnetic", "kind_of_order_is_decided_in_this_method": false}, "notes_on_the_results": {"notes": ["In r²SCAN+U (U = 2.4 eV on Ni) the crystal is a metal. Here it's relaxed and cut without the U, which our slabs keep only for closed shells, or for magnets with a clear gap. The slab's d or f electrons may still have settled in other orbitals than the crystal's, which isn't checked directly.", "The remaining notes are on the crystal's structure and ground state.", "The crystal's relaxation moved far from the starting structure.", "The magnetic order is undecided, since the lowest states are too close to rank with confidence.", "A distortion to a lower symmetry strains the crystal by up to 1.7% and shifts atoms by up to 0.04 Å, which is averaged out in the structure that is given.", "The crystal's O₂ or O₃ groups have unpaired electrons, which r²SCAN spreads into a band. The superoxides of K, Rb and Cs are really insulators (Kováčik et al., 2012, arXiv:1206.1423), and this crystal may well be one too."]}, "run_times": {"this_property": ["The learned potential PET-OMat, first guess at the structure, which DFT may not use (32 atoms): 15 s on 4 vCPUs (AMD EPYC).", "The learned potential PET-OMat, screening and relaxations of candidate slabs, 4 runs: from 60 s (at most 96 atoms, 1 face) to 8.6 min (at most 143 atoms, 5 faces) on 16 vCPUs, summing to 18 min.", "r²SCAN relaxation in a fixed cell (64 atoms, 28 k-points, spin-polarised, cell with vacuum, 6 steps): 8 s on one H100 GPU.", "r²SCAN single point (64 atoms, 60 k-points, spin-polarised, cell with vacuum): 2.2 min on 16 vCPUs (AMD EPYC).", "r²SCAN single point (32 atoms, 660 k-points, spin-polarised): 9 s on one H100 GPU.", "r²SCAN relaxation in a fixed cell, 2 runs (spin-polarised, cell with vacuum): 5.0 min (64 atoms, 42 k-points, 10 steps) and 6.0 min (96 atoms, 28 k-points, 8 steps) on 16 vCPUs (AMD EPYC).", "r²SCAN single point, 4 runs (spin-polarised): from 2.6 min (32 atoms, 650 k-points) to 4.5 min (96 atoms, 50 k-points, cell with vacuum) on 16 vCPUs (AMD EPYC), summing to 14 min.", "Together these used 12 vCPU-hours and 17 s of an H100.", "These runs were for 3 cuts of its faces together."]}}